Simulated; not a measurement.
{"formula": "Sr3Ti2O7", "space_group": "I4/mmm", "property": "vacancy", "of": {"defect": "Sr vacancy", "site": ["Sr", "4e", 0, 0, 0.1843], "charge": 0}, "method": {"name": "r²SCAN supercell, relaxed in a fixed cell", "program": "dft", "known_error": "In 25 pure metals the vacancy's energy was 0.3 eV from the measured one on average and up to 1.1 eV off, and five vacancies other than O's in compounds with a gap were 0.2 to 1.1 eV too low; no alloy or metallic compound was checked, and of magnetic compounds only two oxides, whose O vacancies were 0.3 and 0.9 eV too high."}, "notes": ["It is in a supercell of 108 atoms that repeats every 11.7 Å.", "In the compound the chemical potential of Sr is at most its element's, and wherever it is lower, the vacancy costs less by as much.", "Only the neutral defect was calculated, though in a crystal with a gap a charged one may cost less.", "An element's sites are numbered in the order in which the structure lists them.", "The remaining notes are on the crystal's structure and ground state.", "The gap in r²SCAN is typically 20 to 30% too narrow, by our tests."], "caution": "Some of these results are doubtful; see the notes after them.", "structure": {"cell": {"a": 3.902, "c": 20.343}, "sites": [["Sr", "2a", 0, 0, 0], ["Sr", "4e", 0, 0, 0.1843], ["Ti", "4e", 0, 0, 0.4024], ["O", "2b", 0, 0, 0.5], ["O", "4e", 0, 0, 0.3064], ["O", "8g", 0, 0.5, 0.0961]], "relaxed_in": "r²SCAN", "starting_structure": "a measured one from the Crystallography Open Database"}, "values": {"formation_energy_with_its_atom_put_in_its_element_eV": 8.72, "the_same_with_no_atom_moved_eV": 10.15, "element_as": "fcc Sr (space group Fm-3m, ferromagnetic in r²SCAN, unlike the real metal; the moments lower that metal by about 8 meV per Sr atom)", "change_of_net_moment_muB": null}, "ground_state": {"method": "r²SCAN", "program": "dft", "energy_above_hull_meV_per_atom": 0, "magnetic_order": "none"}, "notes_on_the_results": {"notes": ["Of the sites that DFT relaxed, the cheapest is Sr2.", "Relaxing moves the nearest atoms: 9 O by 0.05 to 0.20 Å outwards.", "It has no moment. A state with 1.9 μB lies 0.03 eV lower in this cell. It was set aside, since it lies higher once each has its estimated correction for band filling. That estimate is rough for such a vacancy, so its moment is unsure. The crystal's gap in r²SCAN is 2.35 eV, and the vacancy leaves 2.0 holes in the valence band or near it. Electrons or holes crowd the band of so small a cell, and an estimate of that, 0.24 eV, has been taken off the energy. Even so, the vacancy's energy can lie 0.5 eV from a lone one's.", "Many real oxides, nitrides and halides trap a hole on one or two anions beside a cation's vacancy, and a functional without exact exchange tends to spread it. So such a vacancy's empty levels may lie much deeper in the gap, and nothing here shows that it is a shallow acceptor.", "A learned potential (PET-OMat) gave DFT its first guesses, and found no other low minimum by pushing the atoms around this vacancy. Eight further starting structures for DFT had a new bond between two of the vacancy's anions. Those gave no clearly lower form. Also relaxed: Sr2 from a starting structure with bonded anions, 0.23 eV higher (its largest move is O's 2.29 Å, its shortest new contact is O–O at 1.49 Å and its highest filled level lies about 0.6 eV above the valence band); Sr2 from a starting structure with bonded anions, 0.54 eV higher (its largest move is O's 1.02 Å and its shortest new contact is O–O at 1.49 Å); Sr1 from its first guess, 0.83 eV higher (its largest move is O's 0.10 Å); Sr2 from a starting structure with bonded anions, 1.08 eV higher; Sr1 from a starting structure with bonded anions, 1.10 eV higher; Sr2 from a starting structure with bonded anions, 1.71 eV higher; Sr1 from a starting structure with bonded anions, 1.94 eV higher; Sr1 from a starting structure with bonded anions, 2.29 eV higher; Sr1 from a starting structure with bonded anions, 3.54 eV higher."]}, "run_times": {"this_property": ["The learned potential PET-OMat, relaxations of a supercell with a vacancy (107 atoms, 2 defect positions): 73 s on 16 vCPUs (Intel Xeon).", "r²SCAN relaxation in a fixed cell, 13 runs (9 k-points): from 38 s (107 atoms, 5 steps) to 3.2 min (107 atoms, 11 steps) on 16 vCPUs (AMD EPYC), summing to 22 min.", "r²SCAN single point, 24 runs (107 atoms): from 22 s (9 k-points) to 1.8 min (9 k-points, spin-polarised) on 16 vCPUs, summing to 31 min.", "r²SCAN single point, 4 runs: from 4 s (12 atoms, 81 k-points) to 6.0 min (107 atoms, 9 k-points, spin-polarised) on 4 vCPUs, summing to 9.7 min.", "Together these used 15 vCPU-hours.", "Its runs, timed or not, include those on the perfect crystal, but not any shared ones behind its element's energy."]}}